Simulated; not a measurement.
{"formula": "Pb3TcO6", "space_group": "Cmc2_1", "property": "relaxed structure and formation energy", "method": {"name": "r²SCAN+rVV10", "program": "dft", "known_error": "On crystals of molecules or chains in our tests, it missed measured formation enthalpies by 0.07 eV per atom and volumes by 3% on average. Its competing phases and elements may have used any of our builds. Put on one zero, their energies agreed within 0.13 meV per atom in nine of ten, but about one magnetic run in fifty ended in another state."}, "notes": ["A learned potential took the relaxation's first steps, and DFT finished it. No distortion of lower symmetry was looked for, except any that an order of spins or orbitals brings, so the crystal may be unstable against one.", "The values with spin–orbit coupling rest on a further run, with no atom moved and the spins started along c. All the others leave it out. In our tests on four compounds of Pb, formation energies lay 0.12 eV per atom below measured enthalpies on average without the coupling, and 0.03 below with it.", "The hull is built from a list of measured and predicted phases of these elements, in the same method. Most of those were relaxed by a learned potential and then loosely by DFT, which in a few left the potential's cell as it was.", "In our tests the cohesive energies of 22 transition metals missed by 0.4 eV per atom on average, and a compound carries its elements' errors in proportion.", "Without spin–orbit coupling, which lowers free atoms of Tl, Pb, Bi and Po, the cohesive energy is too high.", "The density takes Tc's mass number as 98.", "A label such as Pb1 counts that element's sites, in the structure's order.", "The formation energy is relative to fcc Pb, hcp Tc and O₂ molecules.", "Our list of phases has no other structure of this formula, so none was compared.", "Technetium has no stable isotope, so this crystal is radioactive.", "Its gap is called direct or indirect in the zone of the magnetic cell, which is twice as large as the crystal's primitive cell and folds its bands.", "Without a U, the gap in r²SCAN+rVV10 of a compound with moments on an open d shell can be several times too narrow.", "r²SCAN+rVV10 can choose the wrong magnetic order, or give one to a crystal that really has none."], "caution": "Some of these results are doubtful; see the notes after them.", "structure": {"cell": {"a": 9.265, "b": 12.756, "c": 5.995}, "sites": [["Pb", "4a", 0, 0.0962, 0], ["Pb", "8b", 0.2022, 0.4124, 0.0217], ["Tc", "4a", 0, 0.2932, 0.544], ["O", "4a", 0, 0.2621, 0.2602], ["O", "4a", 0, 0.4326, 0.5569], ["O", "8b", 0.1503, 0.2349, 0.679], ["O", "8b", 0.1617, 0.0108, 0.2556]], "relaxed_in": "r²SCAN+rVV10", "before_relaxation": {"source": "a calculated one from the Open Quantum Materials Database", "space_group": "Cmc2_1", "cell": {"a": 9.423, "b": 12.576, "c": 6.048}, "sites": [["Pb", "4a", 0, 0.0977, 0], ["Pb", "8b", 0.2056, 0.4098, 0.0169], ["Tc", "4a", 0, 0.3029, 0.5466], ["O", "4a", 0, 0.285, 0.2557], ["O", "4a", 0, 0.4438, 0.6013], ["O", "8b", 0.1515, 0.2412, 0.6725], ["O", "8b", 0.1564, 0.0064, 0.2572]]}}, "values": {"formation_energy_eV_per_atom": -1.373, "energy_above_hull_meV_per_atom": 58, "cohesive_energy_eV_per_atom": 4.68, "band_gap_eV": 0.25, "gap_is_direct": false, "least_direct_gap_eV": 0.28, "density_g_per_cm3": 7.65, "volume_Å3_per_atom": 17.71, "magnetic_order": "antiferromagnetic", "kind_of_order_is_decided_in_this_method": true, "net_moment_μB_per_formula_unit": 0.0, "formation_energy_with_spin_orbit_eV_per_atom": -1.29, "band_gap_with_spin_orbit_eV": 0.24, "dimensions_of_bonding": 1, "is_polar": true, "nearest_neighbours_Å": {"Tc–O": 1.75, "Pb–O": 2.26}, "neighbours": {"Pb1": "7 O (5 at 2.40 to 2.63 and 2 at 2.96 Å)", "Pb2": "4 O at 2.26 to 2.73 Å [PbO₄, all to one side, with angles of 83 to 152°; 2 more O at 3.04 to 3.09 Å]", "Tc": "4 O (1 at 1.75, 2 at 1.77 and 1 at 1.78 Å) [TcO₄ tetrahedron, angles 103 to 113°]", "O1": "1 Tc at 1.75 Å and 1 Pb at 2.63 Å (Tc–O–Pb 140°)", "O2": "1 Tc at 1.78 Å and 2 Pb at 2.73 Å", "O3": "1 Tc at 1.77 Å and 2 Pb at 2.51 and 2.96 Å", "O4": "4 Pb at 2.26 to 2.50 Å"}, "shortest_distances_of_other_pairs_Å": {"Pb–Pb": 3.62, "Pb–Tc": 3.71}, "lowest_mixture_of_other_formulas": [{"formula": "PbO", "space_group": "P4/nmm", "share_of_atoms": 0.46, "formation_energy_eV_per_atom": -1.271, "structure_is_from": "the Materials Project"}, {"formula": "PbTc2O8", "space_group": "P31m", "share_of_atoms": 0.33, "formation_energy_eV_per_atom": -1.542, "structure_is_by_analogy": true}, {"formula": "Pb4Tc4O13", "space_group": "F-43m", "share_of_atoms": 0.21, "formation_energy_eV_per_atom": -1.606, "structure_is_from": "our own calculations"}], "energy_above_that_mixture_meV_per_atom": 58}, "notes_on_the_results": {"notes": ["Through its 7 O, Pb1 shares edges with 6 Pb and 1 Tc, and corners with 2 Pb and 1 Tc. Through its 4 O, Pb2 shares edges with 2 Pb, and corners with 4 Pb (Pb–O–Pb 87 to 127°) and 2 Tc. Through its 4 O, Tc shares an edge with 1 Pb, and corners with 5 Pb.", "The strongest bonds, judged by their lengths, form chains, and the shortest contact between those is Pb–O at 2.73 Å.", "Spin–orbit coupling changes the gap by at most a third, and on average narrows the direct gaps by under a third of the least one, so the bands are taken not to be inverted by it. Its band edges weren't searched for again with spin–orbit coupling, so its gap with that may be too wide."]}, "run_times": {"relaxation_and_ground_state": ["The learned potential PET-MAD, first guess at the structure, which DFT may not use (20 atoms): 16 s on 4 vCPUs (AMD EPYC).", "r²SCAN+rVV10 single point (20 atoms, 24 k-points, spin-polarised): 34 s on 4 vCPUs (Intel Xeon).", "r²SCAN+rVV10 single point, 11 runs (light settings): from 11 s (20 atoms, 90 k-points) to 66 s (40 atoms, 54 k-points, spin-polarised) on 16 vCPUs, summing to 4.4 min.", "r²SCAN+rVV10 relaxation, 3 runs (spin-polarised): from 58 s (20 atoms, 240 k-points, 2 steps) to 91 s (40 atoms, 120 k-points, 2 steps) on 16 vCPUs (Intel Xeon), summing to 3.5 min.", "r²SCAN+rVV10 single point with band energies, 3 runs (40 atoms, spin-polarised): from 48 s (24 k-points, bands at 12 k-points) to 2.9 min (120 k-points, bands at 67 k-points) on 16 vCPUs, summing to 5.2 min.", "r²SCAN+rVV10+SOC single point with band energies (40 atoms, 24 k-points, bands at 12 k-points): 2.1 min on 16 vCPUs (AMD EPYC).", "Together these used 4.1 vCPU-hours."]}}